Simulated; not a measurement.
{"formula": "Sr2Zn17", "space_group": "R-3m", "property": "Bader charges", "method": {"name": "r²SCAN, with Bader's analysis of the density", "program": "our DFT code", "known_error": "In our tests on over 100 crystals, our DFT code's and VASP's mean charges of an element differed by 0.01 e in the median, and by about 0.3 e at most, in perchlorates, where our DFT code's match a calculation with all the electrons."}, "notes": ["Sites are numbered by element in the order of the structure's list, and are given only where an element's atoms differ by 0.05 e or more.", "A Bader charge is not an oxidation state: in a salt it's usually smaller, and in an alloy it also counts how the atoms share the space.", "Our own script averages the atoms' charges, and gives any maximum of the density on a bond between two like atoms of a non-metal or metalloid to those atoms.", "Electrons between the atoms, as in an electride, count as an atom's unless the density has a maximum there."], "structure": {"cell": {"a": 9.068, "c": 13.224}, "sites": [["Sr", "6c", 0, 0, 0.3397], ["Zn", "6c", 0, 0, 0.0982], ["Zn", "9d", 0.5, 0, 0.5], ["Zn", "18f", 0.2887, 0, 0], ["Zn", "18h", 0.1657, 0.8343, 0.4896]], "relaxed_in": "r²SCAN", "starting_structure": "a calculated one from the Alexandria database"}, "values": {"mean_charges_e": {"Sr": 1.3, "Zn": -0.15}, "charges_of_unlike_sites_e": {"Zn1": -0.08, "Zn2": -0.13, "Zn3": -0.15, "Zn4": -0.2}, "mean_basin_volumes_Å3": {"Sr": 18.2, "Zn": 16.3}}, "ground_state": {"method": "r²SCAN", "program": "our DFT code", "energy_above_hull_meV_per_atom": 42, "magnetic_order": "none"}, "run_times": {"this_property": ["Our DFT code, r²SCAN single point with Bader charges (19 atoms, 400 k-points): 21 s on 16 vCPUs (Intel Xeon)."]}}